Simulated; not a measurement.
{"formula": "Na2PuSnTe4", "space_group": "P2/m", "property": "orbital make-up of the electronic states", "method": {"name": "r²SCAN+rVV10, with Löwdin's projections of the states", "program": "our DFT code", "known_error": "In our tests on 61 crystals, our DFT code and VASP agreed within 0.05 eV on a centre and 1 point on a share nine times in ten, but another choice of orbitals often changes a share by 10 to 60% of itself, and typically moves a centre by 0.1 eV, or by 0.3 for an early metal's d and 0.7 for a metal's p."}, "notes": ["Our DFT code projects the states on free atoms' orbitals, made orthogonal by Löwdin's method, and our own script averages over energy, so counts and shares are approximate.", "A shell's centre is the mean energy of the middle 80% of its filled states, over all its element's atoms, and its marks are the means around their 10% and 90% points. Its count includes its share of the bonds, so a formally empty shell has one too.", "Energies are from the Fermi level, and states are counted down to −12 eV, or −17 for Pu 6d, Sn 5s, Sn 5p, Te 5s and Te 5p. A shell may have gaps between its marks, so its centre is a mean and needn't be a level. Weight in a distant band can pull a mark far out, and the centre too.", "In reality the 5f states of Pu are much changed by spin–orbit coupling and by correlation, which are left out, so their figures are only a rough guide.", "Densities of states are of both spins, and are converged to about 5%, except beside narrow peaks and in dips. Those at the Fermi level are averaged over about 0.1 eV, so beside a steep edge they take in its tail.", "The rest of the states lies in shells that aren't named, such as most elements' outer s, or in no orbital, as between the atoms. Most metals' empty p shells aren't projected on, so their neighbours' counts and shares take in part of that weight.", "The d shell of Pu is wide enough to take in part of the neighbours' states, so its weight in the filled states and at the Fermi level can be too high.", "These states are calculated without spin–orbit coupling, which would split Sn 5p and Te 5p.", "The remaining notes are on the crystal's structure and ground state.", "A partly filled 5f shell has several states in r²SCAN, and a calculation can end in one that is up to 0.1 eV per atom above the lowest, with another gap and another ranking of the magnetic orders. In our tests, r²SCAN's volumes for metals with moments on plutonium ran from 6% too small to 10% too large.", "The ground state's moments on plutonium are the spins alone, without the orbital moments that spin–orbit coupling brings. The real moments on plutonium, and their order, may be quite different, and in many such metals they vanish.", "DFT can miss strong correlation in the 5f bands of plutonium, so the real states at the Fermi level may be quite different.", "r²SCAN+rVV10 can give a metal moments that are too large, or that the real one lacks, and can choose the wrong order."], "caution": "The crystal's structure or ground state is in some doubt; see the notes after the results.", "values": {"filled_shells": {"Pu 6d": {"electrons_per_atom": 2.2, "centre_eV": null, "lower_mark_eV": null, "upper_mark_eV": -1.1}, "Pu 5f": {"electrons_per_atom": 5.3, "centre_eV": -0.86, "lower_mark_eV": -1.8, "upper_mark_eV": -0.3}, "Sn 5s": {"electrons_per_atom": 1.7, "centre_eV": -6.22, "lower_mark_eV": -10.0, "upper_mark_eV": -0.6}, "Sn 5p": {"electrons_per_atom": 2.0, "centre_eV": null, "lower_mark_eV": null, "upper_mark_eV": -1.9}, "Te 5s": {"electrons_per_atom": 1.7, "centre_eV": -10.66, "lower_mark_eV": -11.3, "upper_mark_eV": -8.7}, "Te 5p": {"electrons_per_atom": 4.6, "centre_eV": -2.08, "lower_mark_eV": -3.7, "upper_mark_eV": -0.9}}, "states_at_the_fermi_level_per_eV_per_atom": 0.38, "mean_states_per_eV_per_atom_in_ranges_from_the_fermi_level": {"−1.5 to 0 eV": 0.94, "−0.3 to 0 eV": 0.48, "0 to 0.3 eV": 0.38, "0 to 1.5 eV": 0.25}, "shares_at_the_fermi_level_percent": {"Te 5p": 54, "Sn 5s": 19, "Pu 5f": 13, "Pu 6d": 8, "Sn 5p": 1, "Te 5s": 1, "the rest": 3}, "states_at_the_fermi_level_per_eV_per_atom_of_its_element": {"Pu 6d": 0.26, "Pu 5f": 0.39, "Sn 5s": 0.58, "Sn 5p": 0.042, "Te 5s": 0.004, "Te 5p": 0.41}}, "structure": {"cell": {"a": 7.797, "b": 4.404, "c": 7.789, "beta": 108.97}, "sites": [["Na", "1a", 0, 0, 0], ["Na", "1f", 0, 0.5, 0.5], ["Pu", "1e", 0.5, 0.5, 0], ["Sn", "1g", 0.5, 0, 0.5], ["Te", "2m", 0.2635, 0, 0.7493], ["Te", "2n", 0.2646, 0.5, 0.2579]], "relaxed_in": "r²SCAN+rVV10", "starting_structure": "a calculated one from the Alexandria database"}, "ground_state": {"method": "r²SCAN+rVV10", "program": "our DFT code", "energy_above_hull_meV_per_atom": 22, "magnetic_order": "ferrimagnetic", "kind_of_order_is_decided_in_this_method": false}, "notes_on_the_results": {"notes": ["Part of Pu 6d lies far down, among the s bands, which pull its lower mark down to −10.7 eV, and can pull its centre too, which comes out at −3.71 eV, so neither is given as a value.", "Part of Sn 5p lies far down, among the s bands, which pull its lower mark down to −10.7 eV, and can pull its centre too, which comes out at −3.98 eV, so neither is given as a value.", "Within 1.5 eV of the Fermi level the density of states, per eV and atom and averaged over about 0.1 eV, is highest (1.39) at −1.40 eV. It stays above half of that from −2.28 to −0.28 eV, which reaches beyond those 1.5 eV. Unaveraged, it is under 0.002, as in a gap or a very light band, from about +1.13 to +1.58 eV.", "The remaining notes are on the crystal's structure and ground state.", "Its opposed Pu moments are equal, as in an antiferromagnet, and it counts as ferrimagnetic only because the cell that was calculated lacks the symmetry that relates their sites in the structure that is given.", "In its magnetic order, a distortion shifts atoms by up to 0.02 Å, which is averaged out in the structure that is given.", "Spin–orbit coupling takes the ground state's density of states at the Fermi level from 0.38 to 0.51 per eV per atom."]}, "run_times": {"this_property": ["Our DFT code, r²SCAN+rVV10 single point with density of states (16 atoms, 120 k-points, 675-point k-mesh for the density of states, spin-polarised): 19 min on 16 vCPUs (Intel Xeon)."]}}